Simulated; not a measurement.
{"formula": "KH7C3O3", "space_group": "C2/m", "property": "band gap", "method": {"name": "HSE06, without phonons or spin–orbit coupling, but for the values that name the coupling", "program": "dft"}, "notes": ["Coordinates of k are in the reciprocal axes of the conventional cell."], "structure": {"cell": {"a": 7.339, "b": 7.347, "c": 8.872, "beta": 92.93}, "sites": [["K", "4i", 0.213, 0, 0.4367], ["H", "4i", 0.3718, 0, 0.9247], ["H", "8j", 0.0129, 0.3215, 0.6821], ["H", "8j", 0.0893, 0.1648, 0.9035], ["H", "8j", 0.2249, 0.2107, 0.1624], ["C", "4i", 0.2988, 0, 0.8116], ["C", "8j", 0.1834, 0.1732, 0.8108], ["O", "4i", 0.4205, 0, 0.6956], ["O", "8j", 0.0863, 0.2022, 0.6709]], "relaxed_in": "r²SCAN+rVV10", "starting_structure": "a measured one from the Crystallography Open Database"}, "values": {"band_gap_eV": 5.52, "gap_type": "indirect", "valence_top_at": "zone-boundary point k = (0, 1, 0)", "conduction_bottom_at": "Γ", "least_direct_gap_eV": 6.06, "least_direct_gap_at": "Γ", "band_gap_with_spin_orbit_eV": 5.52}, "ground_state": {"method": "r²SCAN+rVV10", "program": "dft", "energy_above_hull_meV_per_atom": 167, "band_gap_eV": 4.39, "magnetic_order": "none"}, "notes_on_the_results": {"notes": ["Spin–orbit coupling doesn't change the gap in r²SCAN on this structure, and so is taken not to change HSE06's."], "on_the_method": {"known_error": "In our tests on crystals other than halides to which it gave 4 to 6 eV, HSE06 missed 14 measured band gaps by 0.4 eV on average, nearly always too narrow, and 28 edges of absorption by as much, either way."}}, "run_times": {"this_property": ["HSE06 single point with band energies (28 atoms, 30 k-points, bands at 4 k-points): 19 s on 16 vCPUs (AMD EPYC).", "r²SCAN single point (28 atoms, 36 k-points): 8 s on 4 vCPUs (AMD EPYC).", "r²SCAN single point (28 atoms, 150 k-points): 10 s on 16 vCPUs (AMD EPYC).", "r²SCAN single point with band energies (28 atoms, 36 k-points, bands at 88 k-points): 7 s on 16 vCPUs (AMD EPYC).", "r²SCAN single point with band energies (28 atoms, 36 k-points, bands at 10 k-points): 8 s on 4 vCPUs (AMD EPYC).", "r²SCAN+SOC single point with band energies (28 atoms, 36 k-points, with a search for the band edges over many further k-points): 10 s on 16 vCPUs (AMD EPYC).", "Together these used 13 vCPU-minutes.", "Of these, the runs added for a study of the band edges with spin–orbit coupling (methods run: r²SCAN, r²SCAN+SOC) used 8.3 vCPU-minutes.", "A calculation may also rest on runs that weren't added for it."]}}